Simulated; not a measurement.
{"series": "Ions by the loss of SiCl3 from Co(SiCl3)(CO)ₙ, in the gas", "what_changes": "the number of CO ligands, n", "about": "These values are gathered from the members' own records, and the series may have further members that aren't given here. A pair of members is compared in the methods that have both. The methods disagree on it if two put it in opposite orders, each by more than any stated margin, and it's otherwise too close to tell if one is within that margin. Signs are counted likewise. A percentage is null where the mean size is within the margin. Agreement between methods doesn't show that they're right.", "quantities": [{"quantity": "the threshold at 0 K of dissociative attachment, with the electron on what is lost, in eV", "methods_and_checks": ["A threshold is the least energy that an electron has to bring for the parts at rest, with no barrier or resonance calculated, and a negative one means that the step gives out energy. Single points in PySCF, in a triple-zeta basis with diffuse functions (quadruple zeta for CCSD(T)), on ωB97X-D3(BJ) structures, with a shared spin–orbit shift and, unless the value is vertical, zero-point energy. A member may never have been made. Each ion has the lowest form that any start reached. Other isomers weren't searched for, and may lie lower. Thresholds of attachment aren't checked against measurements."], "members": [{"member": "e⁻ + Co(SiCl3) → Co + SiCl3⁻", "ωB97M-V": -0.17, "PBE0-D3(BJ)": -0.2, "r²SCAN-D4": -0.12, "B2GP-PLYP-D3(BJ)": -0.15, "CCSD(T)": -0.1}, {"member": "e⁻ + Co(SiCl3)(CO) → Co(CO) + SiCl3⁻", "note": "The methods disagree on the form of Co(SiCl3)(CO): another is lower in r²SCAN-D4, by up to 0.12 eV. In ωB97M-V, Co(CO) is a mixture of spins (⟨S²⟩ is 0.99, against 0.75 for a pure doublet), and no energy is corrected for that.", "ωB97M-V": 0.1, "PBE0-D3(BJ)": 0.21, "r²SCAN-D4": 0.06, "B2GP-PLYP-D3(BJ)": 0.38, "CCSD(T)": 0.08}, {"member": "e⁻ + Co(SiCl3)(CO)2 → Co(CO)2 + SiCl3⁻", "note": "The methods disagree on the spin of Co(SiCl3)(CO)2: the singlet is lower in r²SCAN-D4 and B2GP-PLYP-D3(BJ), by up to 0.83 eV. The relaxed Co(SiCl3)(CO)2 is taken as the triplet in every method. The double hybrid lies 0.80 eV outside the other functionals' range for this value. Either side may be wrong, as where one determinant describes a species badly. Its own record has more doubts.", "ωB97M-V": -0.72, "PBE0-D3(BJ)": -0.63, "r²SCAN-D4": -0.62, "B2GP-PLYP-D3(BJ)": -1.51}, {"member": "e⁻ + Co(SiCl3)(CO)3 → Co(CO)3 + SiCl3⁻", "note": "The double hybrid lies 1.36 eV outside the other functionals' range for this value. Either side may be wrong, as where one determinant describes a species badly. In the reference determinant of B2GP-PLYP-D3(BJ), Co(CO)3 is a mixture of spins (⟨S²⟩ is 1.42, against 0.75 for a pure doublet), which makes B2GP-PLYP-D3(BJ) less sure.", "ωB97M-V": -0.81, "PBE0-D3(BJ)": -0.67, "r²SCAN-D4": -0.27, "B2GP-PLYP-D3(BJ)": 1.09}, {"member": "e⁻ + Co(SiCl3)(CO)4 → Co(CO)4 + SiCl3⁻", "note": "The double hybrid lies 1.63 eV outside the other functionals' range for this value. Either side may be wrong, as where one determinant describes a species badly. In the reference determinant of B2GP-PLYP-D3(BJ), Co(CO)4 is a mixture of spins (⟨S²⟩ is 1.35, against 0.75 for a pure doublet), which makes B2GP-PLYP-D3(BJ) less sure.", "ωB97M-V": -0.47, "PBE0-D3(BJ)": -0.35, "r²SCAN-D4": -0.1, "B2GP-PLYP-D3(BJ)": 1.53}], "agreement": {"margin": 0.05, "all methods": {"on_each_member's_sign": {"agree": 3, "disagree": 2}, "on_each_pair's_order": {"agree": 5, "disagree": 5}}, "PBE0-D3(BJ) against ωB97M-V": {"on_each_member's_sign": {"agree": 5, "disagree": 0}, "on_each_pair's_order": {"agree": 9, "disagree": 0, "too_close_to_tell": 1}, "mean_difference": 0.086, "mean_absolute_difference_as_percent_of_the_mean_size": 21.6, "mean_absolute_difference_in_changes_between_members_as_percent_of_their_mean_size": 15.6}, "r²SCAN-D4 against ωB97M-V": {"on_each_member's_sign": {"agree": 5, "disagree": 0}, "on_each_pair's_order": {"agree": 8, "disagree": 1, "too_close_to_tell": 1}, "mean_difference": 0.204, "mean_absolute_difference_as_percent_of_the_mean_size": 48.5, "mean_absolute_difference_in_changes_between_members_as_percent_of_their_mean_size": 62.4}, "B2GP-PLYP-D3(BJ) against ωB97M-V": {"on_each_member's_sign": {"agree": 3, "disagree": 2}, "on_each_pair's_order": {"agree": 5, "disagree": 5}, "mean_difference": 0.682, "mean_absolute_difference_as_percent_of_the_mean_size": 219.8, "mean_absolute_difference_in_changes_between_members_as_percent_of_their_mean_size": 314.8}, "CCSD(T) against ωB97M-V": {"on_each_member's_sign": {"agree": 2, "disagree": 0}, "on_each_pair's_order": {"agree": 1, "disagree": 0}, "mean_difference": 0.025, "mean_absolute_difference_as_percent_of_the_mean_size": 33.3, "mean_absolute_difference_in_changes_between_members_as_percent_of_their_mean_size": 33.3}}}, {"quantity": "the threshold at 0 K of dissociative ionisation, in eV", "methods_and_checks": ["A threshold is the least energy that an electron has to bring for the parts at rest, with no barrier or resonance calculated, and a negative one means that the step gives out energy. Single points in PySCF, in a triple-zeta basis with diffuse functions (quadruple zeta for CCSD(T)), on ωB97X-D3(BJ) structures, with a shared spin–orbit shift and, unless the value is vertical, zero-point energy. A member may never have been made. Each ion has the lowest form that any start reached. Other isomers weren't searched for, and may lie lower. The check that follows covers only the members that are marked as within it. On 16 measured thresholds of dissociative ionisation (of halomethanes, three hydrides and three carbonyls), ωB97M-V is off by a mean of 0.25 eV (2.1%), which passes the limit of 3% that was set beforehand, as do its trends."], "members": [{"member": "e⁻ + Co(SiCl3) → Co⁺ + SiCl3 + 2 e⁻", "ωB97M-V": 10.1, "PBE0-D3(BJ)": 10.21, "r²SCAN-D4": 10.55, "B2GP-PLYP-D3(BJ)": 10.11, "CCSD(T)": 10.21}, {"member": "e⁻ + Co(SiCl3)(CO) → Co(CO)⁺ + SiCl3 + 2 e⁻", "note": "The methods disagree on the form of Co(SiCl3)(CO): another is lower in r²SCAN-D4, by up to 0.12 eV.", "ωB97M-V": 9.74, "PBE0-D3(BJ)": 9.8, "r²SCAN-D4": 10.02, "B2GP-PLYP-D3(BJ)": 9.87, "CCSD(T)": 9.94}, {"member": "e⁻ + Co(SiCl3)(CO)2 → Co(CO)2⁺ + SiCl3 + 2 e⁻", "note": "The methods disagree on the spin of Co(SiCl3)(CO)2: the singlet is lower in r²SCAN-D4 and B2GP-PLYP-D3(BJ), by up to 0.83 eV. The relaxed Co(SiCl3)(CO)2 is taken as the triplet in every method.", "ωB97M-V": 8.96, "PBE0-D3(BJ)": 9.02, "r²SCAN-D4": 9.4, "B2GP-PLYP-D3(BJ)": 9.08}, {"member": "e⁻ + Co(SiCl3)(CO)3 → Co(CO)3⁺ + SiCl3 + 2 e⁻", "note": "The double hybrid lies 0.70 eV outside the other functionals' range for this value. Either side may be wrong, as where one determinant describes a species badly.", "ωB97M-V": 9.08, "PBE0-D3(BJ)": 9.34, "r²SCAN-D4": 10.23, "B2GP-PLYP-D3(BJ)": 10.93}, {"member": "e⁻ + Co(SiCl3)(CO)4 → Co(CO)4⁺ + SiCl3 + 2 e⁻", "note": "The methods disagree on the spin of Co(CO)4⁺: the singlet is lower in B2GP-PLYP-D3(BJ), by up to 0.09 eV. The relaxed Co(CO)4⁺ is taken as the triplet in every method. The double hybrid lies 1.31 eV outside the other functionals' range for this value. Either side may be wrong, as where one determinant describes a species badly.", "ωB97M-V": 9.57, "PBE0-D3(BJ)": 9.86, "r²SCAN-D4": 10.69, "B2GP-PLYP-D3(BJ)": 12.01}], "agreement": {"margin": 0.05, "all methods": {"on_each_member's_sign": {"agree": 5, "disagree": 0}, "on_each_pair's_order": {"agree": 6, "disagree": 4}}, "PBE0-D3(BJ) against ωB97M-V": {"on_each_member's_sign": {"agree": 5, "disagree": 0}, "on_each_pair's_order": {"agree": 9, "disagree": 1}, "mean_difference": 0.156, "mean_absolute_difference_as_percent_of_the_mean_size": 1.6, "mean_absolute_difference_in_changes_between_members_as_percent_of_their_mean_size": 22.4}, "r²SCAN-D4 against ωB97M-V": {"on_each_member's_sign": {"agree": 5, "disagree": 0}, "on_each_pair's_order": {"agree": 7, "disagree": 3}, "mean_difference": 0.688, "mean_absolute_difference_as_percent_of_the_mean_size": 7.2, "mean_absolute_difference_in_changes_between_members_as_percent_of_their_mean_size": 82.3}, "B2GP-PLYP-D3(BJ) against ωB97M-V": {"on_each_member's_sign": {"agree": 5, "disagree": 0}, "on_each_pair's_order": {"agree": 6, "disagree": 4}, "mean_difference": 0.91, "mean_absolute_difference_as_percent_of_the_mean_size": 9.6, "mean_absolute_difference_in_changes_between_members_as_percent_of_their_mean_size": 224.1}, "CCSD(T) against ωB97M-V": {"on_each_member's_sign": {"agree": 2, "disagree": 0}, "on_each_pair's_order": {"agree": 1, "disagree": 0}, "mean_difference": 0.155, "mean_absolute_difference_as_percent_of_the_mean_size": 1.6, "mean_absolute_difference_in_changes_between_members_as_percent_of_their_mean_size": 25.0}}}, {"quantity": "the threshold at 0 K of dissociative attachment, with the electron on what remains, in eV", "methods_and_checks": ["A threshold is the least energy that an electron has to bring for the parts at rest, with no barrier or resonance calculated, and a negative one means that the step gives out energy. Single points in PySCF, in a triple-zeta basis with diffuse functions (quadruple zeta for CCSD(T)), on ωB97X-D3(BJ) structures, with a shared spin–orbit shift and, unless the value is vertical, zero-point energy. A member may never have been made. Each ion has the lowest form that any start reached. Other isomers weren't searched for, and may lie lower. Thresholds of attachment aren't checked against measurements."], "members": [{"member": "e⁻ + Co(SiCl3) → Co⁻ + SiCl3", "ωB97M-V": 1.85, "PBE0-D3(BJ)": 1.72, "r²SCAN-D4": 1.66, "B2GP-PLYP-D3(BJ)": 1.83, "CCSD(T)": 1.75}, {"member": "e⁻ + Co(SiCl3)(CO) → Co(CO)⁻ + SiCl3", "note": "The methods disagree on the form of Co(SiCl3)(CO): another is lower in r²SCAN-D4, by up to 0.12 eV. ωB97M-V is 0.47 eV from CCSD(T) for this value, so the main value is unsure. Its own record has more doubts.", "ωB97M-V": 2.51, "PBE0-D3(BJ)": 2.2, "r²SCAN-D4": 1.75, "B2GP-PLYP-D3(BJ)": 2.42, "CCSD(T)": 2.03}, {"member": "e⁻ + Co(SiCl3)(CO)2 → Co(CO)2⁻ + SiCl3", "note": "The methods disagree on the spin of Co(SiCl3)(CO)2: the singlet is lower in r²SCAN-D4 and B2GP-PLYP-D3(BJ), by up to 0.83 eV. The relaxed Co(SiCl3)(CO)2 is taken as the triplet in every method. The methods disagree on the spin of Co(CO)2⁻: the triplet is lower in B2GP-PLYP-D3(BJ), by up to 0.11 eV. The relaxed Co(CO)2⁻ is taken as the singlet in every method. Its own record has more doubts.", "ωB97M-V": 1.62, "PBE0-D3(BJ)": 1.28, "r²SCAN-D4": 1.03, "B2GP-PLYP-D3(BJ)": 1.79}, {"member": "e⁻ + Co(SiCl3)(CO)3 → Co(CO)3⁻ + SiCl3", "note": "ωB97M-V lies 0.35 eV outside the other functionals' range for this value, so the main value is unsure. In smaller compounds of transition metals where it did so, CCSD(T) usually lay towards the others. The double hybrid lies 1.34 eV outside the other functionals' range for this value. Either side may be wrong, as where one determinant describes a species badly.", "ωB97M-V": 0.95, "PBE0-D3(BJ)": 0.6, "r²SCAN-D4": 0.3, "B2GP-PLYP-D3(BJ)": -1.04}, {"member": "e⁻ + Co(SiCl3)(CO)4 → Co(CO)4⁻ + SiCl3", "note": "ωB97M-V lies 0.37 eV outside the other functionals' range for this value, so the main value is unsure. In smaller compounds of transition metals where it did so, CCSD(T) usually lay towards the others. The double hybrid lies 1.49 eV outside the other functionals' range for this value. Either side may be wrong, as where one determinant describes a species badly.", "ωB97M-V": 0.28, "PBE0-D3(BJ)": -0.09, "r²SCAN-D4": -0.46, "B2GP-PLYP-D3(BJ)": -1.95}], "agreement": {"margin": 0.05, "all methods": {"on_each_member's_sign": {"agree": 3, "disagree": 2}, "on_each_pair's_order": {"agree": 9, "disagree": 0, "too_close_to_tell": 1}}, "PBE0-D3(BJ) against ωB97M-V": {"on_each_member's_sign": {"agree": 4, "disagree": 1}, "on_each_pair's_order": {"agree": 10, "disagree": 0}, "mean_difference": -0.3, "mean_absolute_difference_as_percent_of_the_mean_size": 20.8, "mean_absolute_difference_in_changes_between_members_as_percent_of_their_mean_size": 9.7}, "r²SCAN-D4 against ωB97M-V": {"on_each_member's_sign": {"agree": 4, "disagree": 1}, "on_each_pair's_order": {"agree": 10, "disagree": 0}, "mean_difference": -0.586, "mean_absolute_difference_as_percent_of_the_mean_size": 40.6, "mean_absolute_difference_in_changes_between_members_as_percent_of_their_mean_size": 24.1}, "B2GP-PLYP-D3(BJ) against ωB97M-V": {"on_each_member's_sign": {"agree": 3, "disagree": 2}, "on_each_pair's_order": {"agree": 9, "disagree": 0, "too_close_to_tell": 1}, "mean_difference": -0.832, "mean_absolute_difference_as_percent_of_the_mean_size": 62.4, "mean_absolute_difference_in_changes_between_members_as_percent_of_their_mean_size": 126.3}, "CCSD(T) against ωB97M-V": {"on_each_member's_sign": {"agree": 2, "disagree": 0}, "on_each_pair's_order": {"agree": 1, "disagree": 0}, "mean_difference": -0.29, "mean_absolute_difference_as_percent_of_the_mean_size": 13.3, "mean_absolute_difference_in_changes_between_members_as_percent_of_their_mean_size": 57.6}}}]}